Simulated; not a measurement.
{"formula": "Li2Pb3US6", "space_group": "C2/m", "property": "magnetic ground state among collinear orders", "method": {"name": "r²SCAN", "program": "dft", "known_error": "On compounds of Ce, Yb and the actinides in our tests, it told rightly whether a magnet has a net moment or is an antiferromagnet in 29 of 41, and gave moments to 30 of 43 that have no magnetic order. Its competing phases and elements may have used any of our builds. Put on one zero, their energies agreed within 0.13 meV per atom in nine of ten, but about one magnetic run in fifty ended in another state."}, "notes": ["The moments are spins alone, and a site's is that within a sphere whose radius is about 0.4 of its atom's shortest bond.", "The values with spin–orbit coupling rest on a further run, with no atom moved and the spins started along c. All the others leave it out. A small change in an actinide's spin doesn't show that the coupling matters little.", "A partly filled 5f shell has several states in r²SCAN, and a calculation can end in one that is up to 0.1 eV per atom above the lowest, with another gap and another ranking of the magnetic orders.", "The moments on uranium are the spins alone, without the orbital moment, which opposes the spin and is usually as large or larger. The real moments on uranium, and their order, may be quite different, or they may vanish.", "r²SCAN puts the filled 5f levels of uranium too high and the empty ones too low, so the real gap may be much wider than r²SCAN's.", "With spin–orbit coupling a gap in r²SCAN is usually too narrow, so it needn't be nearer the real one than the gap without."], "caution": "Some of these results are doubtful; see the notes after them.", "structure": {"cell": {"a": 6.949, "b": 12.107, "c": 7.152, "beta": 107.91}, "sites": [["Li", "4g", 0, 0.1816, 0], ["Pb", "2c", 0, 0, 0.5], ["Pb", "4h", 0, 0.3331, 0.5], ["U", "2b", 0, 0.5, 0], ["S", "4i", 0.264, 0, 0.2453], ["S", "8j", 0.2378, 0.3404, 0.2189]], "relaxed_in": "r²SCAN", "starting_structure": "a calculated one from the Alexandria database"}, "values": {"magnetic_order": "antiferromagnetic", "kind_of_order_is_decided_in_this_method": false, "net_moment_μB_per_formula_unit": 0.0, "site_moments_μB": {"U": [1.92, -1.92]}, "with_spin_orbit": {"sizes_of_spin_moments_μB": {"U": 1.78}}, "without_it_on_the_same_k_points": {"sizes_of_spin_moments_μB": {"U": 1.92}}, "list_of_orders": [{"order": "the ground state's order (spins opposed in none of the U–U pairs at 6.95 Å, all at 6.98 Å and all at 7.15 Å)", "energy_meV_per_magnetic_atom": -0.5}, {"order": "spins opposed in all of the U–U pairs at 6.95 Å, half at 6.98 Å and all at 7.15 Å", "energy_meV_per_magnetic_atom": -0.1}, {"order": "parallel spins", "energy_meV_per_magnetic_atom": 0}, {"order": "spins opposed in all of the U–U pairs at 6.95 Å, half at 6.98 Å and none at 7.15 Å", "energy_meV_per_magnetic_atom": 0.0}]}, "ground_state": {"method": "r²SCAN", "program": "dft", "energy_above_hull_meV_per_atom": 27}, "notes_on_the_results": {"notes": ["By their coarse meshes of k-points, the list's energies can be several meV off.", "The lowest orders that were compared lie within 1 meV per magnetic atom of each other, so in this method the crystal would order only below about 10 K, if at all, unless other pairs of spins couple more strongly.", "The magnetic order is undecided, since the lowest states are too close to rank with confidence. One of them has a net moment of 2.0 μB per formula unit, and the values are for another. Spins are parallel out to 6.95 Å, and opposed in all of the U–U pairs at 6.98 Å and in all at 7.15 Å. With its spins parallel, the net moment is 2.00 μB per formula unit, which counts the spin outside the spheres too.", "This is the lowest state found from seven collinear starts. The list's distances and energies, per U, are from rougher runs with fewer k-points, on the structure relaxed from parallel spins. With the full k-points, and relaxed only where that promised a gain, this state lies 0.4 meV per U below parallel spins. Relaxing this order promised next to no gain, so its structure is the one to which the parallel start relaxed. The gap depends on the order: in r²SCAN and on the same k-points, another state, with a net moment of 2.0 μB per formula unit, has a gap that is 0.23 eV narrower. The list leaves out further states, from +0.2 up."]}}